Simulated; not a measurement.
{"formula": "Hg5Te4S", "space_group": "R3m", "property": "lattice thermal conductivity", "of": {"temperature_K": 300}, "method": {"name": "the phonons' Boltzmann equation by relaxation times, with three-phonon and isotope scattering but none by electrons, and wave-like tunnelling between branches, on forces from r²SCAN+rVV10", "program": "The DFT code and phono3py 4.13, with our own scripts for the force constants", "known_error": "In our tests near 300 K, some in PBEsol, crystals that were too anharmonic for this method or had imaginary modes came out at 0.3 to 4 times the measured value."}, "notes": ["Te and S are ordered here on sites with like surroundings, over which a real sample may mix them at random. The conductivity is the ordered model's. Scattering by disorder is left out, so the disordered alloy's may be several times lower, above all where it mixes unlike masses.", "An element's sites are numbered in the order in which the structure lists them.", "The supercells' electrons are smeared by 0.2 eV, which weakens any anomaly that comes from the Fermi surface.", "Wavevectors q are in the reciprocal axes of the conventional cell.", "The values leave out spin–orbit coupling."], "caution": "Some of these results are doubtful; see the notes after them.", "values": {"conductivity_W_per_m_K": null}, "structure": {"cell": {"a": 4.53, "c": 55.433}, "sites": [["Hg", "3a", 0, 0, 0], ["Hg", "3a", 0, 0, 0.1949], ["Hg", "3a", 0, 0, 0.3904], ["Hg", "3a", 0, 0, 0.5973], ["Hg", "3a", 0, 0, 0.7925], ["Te", "3a", 0, 0, 0.1443], ["Te", "3a", 0, 0, 0.5467], ["Te", "3a", 0, 0, 0.742], ["Te", "3a", 0, 0, 0.9489], ["S", "3a", 0, 0, 0.3444]], "relaxed_in": "r²SCAN+rVV10", "starting_structure": "a calculated one from the Alexandria database"}, "ground_state": {"method": "r²SCAN+rVV10", "program": "dft", "energy_above_hull_meV_per_atom": 34, "magnetic_order": "none"}, "notes_on_the_results": {"notes": ["The conductivity isn't settled, since the fitted force constants give imaginary phonons, among them one of 6i cm⁻¹ at q = (0, 1/2, 1) (in the Brillouin zone of R3m), moving the atoms mostly perpendicular to c, with 79% of its kinetic energy on Hg (30% on Hg4 and 14% on Hg1) and 20% on Te (10% on Te4), which may be the fit's error or a real instability.", "With the imaginary modes simply left out, phono3py gives 0.36 W/(m K) at 300 K, as a mean over directions, with principal values from 0.30 to 0.38. That is by relaxation times and tunnelling, and without four-phonon scattering. It may be far off, and counts as no value. In our test in DFT, five real crystals with modes of up to 110i cm⁻¹ came out at 0.3 to 1.9 times their measured conductivities.", "In r²SCAN+rVV10 the crystal has no gap, or one of under 0.1 eV. Heat that electrons carry, which is most of a good metal's, is left out, and so is their scattering of phonons. In our test, InAs, InSb and black phosphorus, whose calculated gaps are under 0.1 eV, came within 13% of their measured conductivities. Cu, TiC and θ-TaN came within 15% of the lattice's part in published calculations that have that scattering, but W was 4 times as high. Al was about 2 to 3.5 times as high as published even without it. TiN, HfN, TaC and NbC, which were checked for their high values, were 4 to 9 times as high as published lattice parts.", "Its harmonic spectrum, by frozen waves, leaves it unsettled whether any mode is imaginary. The lowest came out at 5i cm⁻¹ at q = (0, 1/2, 1).", "The remaining notes are on the crystal's structure and ground state.", "The ground state's bands, in r²SCAN+rVV10, touch or overlap only slightly, and that functional can close a real gap."]}, "run_times": {"this_property": ["Drawing of randomly displaced supercells: 1 s on 4 vCPUs (AMD EPYC).", "r²SCAN+rVV10 single point, 146 runs: from 21 s (30 atoms, 24 k-points) to 91 s (50 atoms, 24 k-points) on 16 vCPUs (AMD EPYC), summing to 2.0 h.", "phono3py, harmonic phonons, after a fit of force constants to given forces (10 atoms, 867 q-points): 66 s on 16 vCPUs (AMD EPYC).", "phono3py, phonon Boltzmann transport by relaxation times with three-phonon scattering, after a fit of force constants to given forces (10 atoms, 867 q-points): 74 s on 16 vCPUs (AMD EPYC).", "Together these used 32 vCPU-hours."]}}